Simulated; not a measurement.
{"material": "amorphous Sb₄₃Se₅₇", "nominal_atomic_percent": {"Sb": 43.0, "Se": 57.0}, "how_its_cells_were_made": "A learned potential (a NEP) cooled 6 melts of about 100 atoms (starting temperature 1200 K) at 0.7 to 2.1 K/ps, under 0.3 GPa, and another, PET-MAD, annealed them. VASP, in r²SCAN+rVV10 without spin, then relaxed each glass's atoms and volume at 0 K. The melts were cooled under a load, which was chosen to bring six trial glasses near their measured densities. So fast a quench leaves more disorder than a real glass has, and the composition may really crystallise or unmix.", "cell": "Number 3 of 6. One cell's values scatter about the glass's.", "atoms_in_the_cell": {"Sb": 42, "Se": 56}, "structure": {"method": "A learned potential's quench, last relaxed in r²SCAN+rVV10 by our DFT code.", "cubic_cell_side_angstrom": 14.349, "positions_angstrom": {"Sb": [[4.44, 9.67, 12.54], [7.74, 14.23, 2.6], [11.08, 5.67, 14.13], [13.17, 1.7, 8.33], [4.7, 0.42, 14.19], [4.3, 3.42, 3.36], [1.77, 10.86, 4.02], [3.72, 10.85, 7.78], [11.84, 12.43, 1.82], [13.86, 1.4, 3.35], [7.18, 5.71, 1.99], [8.35, 8.7, 0.25], [9.85, 2.56, 4.96], [8.84, 9.21, 7.02], [2.68, 8.12, 1.5], [12.21, 13.32, 5.79], [14.12, 11.87, 8.86], [5.56, 0.34, 5.81], [8.32, 10.06, 10.88], [9.93, 13.43, 9.43], [14.0, 7.39, 4.53], [8.95, 13.36, 13.2], [5.54, 9.71, 3.83], [8.35, 6.34, 9.75], [5.52, 11.33, 1.37], [1.87, 1.19, 0.24], [1.95, 14.03, 10.33], [11.6, 5.76, 3.69], [7.15, 4.69, 6.11], [1.42, 4.81, 7.03], [14.03, 6.62, 11.55], [4.94, 3.8, 7.92], [4.68, 5.86, 11.87], [12.08, 8.84, 1.55], [13.12, 2.99, 12.09], [8.11, 10.71, 4.56], [2.98, 3.86, 13.95], [2.43, 7.55, 9.1], [11.27, 5.89, 7.61], [5.88, 13.91, 9.84], [0.91, 10.79, 12.33], [10.63, 2.02, 0.83]], "Se": [[1.22, 10.44, 7.17], [2.5, 10.84, 1.44], [2.5, 5.33, 10.5], [12.5, 10.77, 14.26], [0.92, 5.11, 4.55], [7.58, 10.97, 8.55], [2.49, 8.44, 4.44], [7.04, 7.29, 7.53], [8.29, 11.85, 1.49], [4.12, 1.05, 11.17], [6.6, 11.51, 12.14], [6.82, 2.22, 4.49], [6.29, 4.4, 10.36], [7.8, 13.14, 5.53], [10.66, 0.77, 6.89], [3.34, 2.81, 5.76], [5.79, 8.39, 0.39], [9.39, 4.27, 8.53], [3.83, 13.4, 7.96], [3.64, 6.29, 7.11], [14.16, 4.92, 13.55], [4.99, 13.81, 2.42], [8.51, 7.9, 2.74], [7.97, 1.11, 0.18], [11.8, 7.62, 12.61], [2.63, 5.06, 1.84], [10.55, 3.6, 12.6], [2.37, 7.82, 13.17], [13.09, 4.63, 10.06], [6.65, 1.39, 8.01], [0.99, 2.07, 9.88], [4.16, 11.61, 5.02], [10.45, 11.58, 11.23], [13.18, 2.96, 1.47], [2.16, 1.43, 2.78], [10.59, 0.65, 3.25], [14.35, 7.42, 1.83], [0.15, 6.99, 7.93], [14.19, 13.42, 2.17], [10.63, 7.8, 9.22], [0.51, 13.36, 12.44], [5.34, 8.12, 10.65], [12.18, 3.75, 5.24], [12.22, 0.16, 10.21], [3.02, 11.15, 10.68], [5.37, 2.92, 0.16], [9.0, 4.03, 2.53], [8.45, 0.63, 11.05], [9.95, 6.74, 5.46], [0.08, 14.28, 6.8], [11.49, 14.21, 13.82], [8.53, 6.28, 13.6], [12.23, 10.28, 3.65], [11.92, 11.37, 7.55], [13.62, 9.9, 10.51], [5.54, 5.76, 4.26]]}}, "density": {"method": "The volume that VASP's r²SCAN+rVV10 gave after the learned potential's quench.", "known_error": "It was about 4% under the measured density in 32 chalcogenide glasses and films.", "g_per_cm3": 5.36}, "thermal_conductivity": {"method": "Calculated by the harmonic theory of Allen and Feldman, in r²SCAN+rVV10 without spin, by our plane-wave PAW DFT code. That relaxed the cell's atoms again at its volume, to 0.003 eV/Å, and found its force constants by perturbation theory, at 300 eV and Γ. They were interpolated to 4×4×4 wavevectors, with the long-ranged forces of the Born charges. A mode's diffusivity sums its couplings to the others by the heat flux, and we gave that sum's delta function a Gaussian's standard deviation of 0.34 meV, which is four spacings of the lower half of the modes. The modes have Bose–Einstein statistics, and the structure is frozen at every temperature. Anharmonicity, the long free paths of sound waves, any electrons' heat and a film's interfaces are left out.", "known_error": "It usually reads low, and it failed its check on changes. For about 35 chalcogenide glasses and films at room temperature, it gave a median of about 0.75 of the measured value, and 0.6 to 1.15 for eight in ten. Most bulk selenides read about 0.7, as did Ge₂Sb₂Te₅, the best-measured film, while one laboratory's films and two Te-rich glasses mostly read high. It followed the changes among bulk Ge–Ga–Se glasses, but among like tellurides it did worse than assuming none. Other temperatures are unchecked, and many such glasses soften or crystallise below 600 K.", "cautions": ["Some of these results are doubtful; see the notes after them."], "at_300_k_w_per_m_k": 0.205, "along_x_y_and_z_at_300_k_w_per_m_k": [0.201, 0.206, 0.208], "by_temperature_w_per_m_k": {"100 K": 0.182, "150 K": 0.195, "200 K": 0.201, "250 K": 0.203, "300 K": 0.205, "400 K": 0.206, "500 K": 0.207, "600 K": 0.208}, "notes_on_the_results": {"cautions": ["In this cell, some interpolated modes away from Γ are imaginary, and are left out."]}}, "dielectric_response": {"method": "Perturbation theory in r²SCAN+rVV10 by our DFT code, on one shifted k-point, with the ions' part from the harmonic modes at Γ. One soft mode can dominate that part in a cell.", "known_error": "These weren't checked against measurements, and defect levels in a quenched cell's gap can inflate them. In 99 chalcogenide cells the electronic constant was a median 6% above that of a method in VASP, and the static one 9%. In this cell, the program warned that the k-points may be too few for this response.", "electronic_dielectric_constant": 13.7, "static_dielectric_constant": 50.2, "mean_born_charges_e": {"Sb": 3.31, "Se": -2.48}}, "notes_on_the_results": {"remarks": ["1 of the 6 melts showed Bragg peaks at first, and ended amorphous only when cooled again, faster."]}, "run_times": ["r²SCAN+rVV10 relaxation, perturbation theory with a field and Allen–Feldman sums in our DFT code (98 atoms): 1,013 s on 16 vCPUs (AMD EPYC)."]}